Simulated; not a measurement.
{"material": "Hf0.5Zr0.5O2 with La on 6.25% of the cation sites, Sc on 6.25% of the cation sites and compensating vacancies on 3.12% of the O sites, stress-free", "wanted": "its permittivity, stiffness and piezoelectric constants", "series": ["Hf0.5Zr0.5O2 with 2 La on cation sites, 2 X on cation sites and 2 anion vacancies, in a cell of 32 formula units, stress-free: the element X changes", "Hf0.5Zr0.5O2 with n La on cation sites, n Sc on cation sites and n anion vacancies, in a cell of 32 formula units, stress-free: the number n changes", "Fluorite oxides with 2 La on cation sites, 2 Sc on cation sites and 2 anion vacancies, in a cell of 32 formula units, stress-free: the host changes", "Hf0.5Zr0.5O2 with 2 X on cation sites, 2 Sc on cation sites and 2 anion vacancies, in a cell of 32 formula units, stress-free: the element X changes"], "method": "Plane-wave PAW DFT in our DFT code, at 0 K, in a neutral periodic cell of 32 formula units, Hf14Zr14La2Sc2O62, with a smooth cutoff centred at 570 eV (510 in HSE06). Structures were searched with the learned potential PET-MAD, and relaxed on the forces of r²SCAN+rVV10. The cations are in one fixed quasi-random arrangement. Vacancies and guest anions are on the lowest sites that a search of each stress-free phase found. The search for the tetragonal phase leans against forms in which Hf and Zr lose their eighth bond, so such a form can lie lower. The cell's edges are relaxed and its angles held, but for the monoclinic one. Values in r²SCAN, PBEsol, LDA and HSE06 are each relaxed again in that functional, on its own lattice. Gaps are between the last filled and the first empty level on four k-points that include Γ, after a search for lower electronic states. Optical permittivities and Born charges are by perturbation theory, on k-points that our DFT code refines. The ions' harmonic response, the stiffness and the Berry phases are by finite differences on the k-point (¼, ¼, ¼), and in HSE06 on those four points.", "definitions": "Permittivities are relative and at fixed strain, stiffnesses are at fixed field, and piezoelectric constants are the proper ones. All are those of one domain, with no part from moving walls, hopping defects or a change of phase. Axes 1, 2 and 3 are x, y and z, which lie along or near each cell's a, b and c. In the polar phase a is the long axis, and c points along the polarisation as counted from the fluorite structure. The tetragonal phase has a cell like the fluorite's, and its fourfold axis is that of its largest shift, which is usually a. d33f is along c, with the plane across it clamped. A mean is a third of the trace. The effective polar frequency is that at which one vibration with all the Born charges' strength would give the ions' part of the permittivity. The shifts are means along axis 3, for a field or a strain along it, and linearity is tested only there. Coordinations are Hoppe's effective ones.", "known_errors": ["Mean errors of r²SCAN+rVV10 against measurements at room temperature, with marks that were set beforehand: monoclinic and polar fluorites' static permittivity, 17% on 4 values (mark 25%); bulk yttria-stabilised zirconia's static permittivity, 21% on 4 values (mark 20%) and 44% on 1 change with doping, which misses; doped tetragonal and cubic films' static permittivity, 41% on 6 values (mark 25%), which misses; yttria-stabilised zirconia's optical permittivity, 9% on 1 value (mark 10%).", "For HfO2 and its alloys alone, the sizes were off by these amounts: static permittivity −31 to +145% (8 values).", "For ZrO2 and its alloys alone, the sizes were off by these amounts: static permittivity −11 to +27% (6 values); optical permittivity +9% (1 value).", "Laboratories differ by up to about half on these permittivities. Stiffnesses, piezoelectric constants, strained films and uncompensated vacancies weren't checked against measurements.", "Against denser k-meshes, in one or two doped cells, the semilocal permittivities, stiffnesses and e33 moved by 0.2% at most, and the shears' e by under 2%, but the one k-point splits tetragonal HfO2's two equal principal values by up to 6%.", "In 16 polar cells VASP, along our DFT code's patterns of shifts, differed on average by 2.9% in the ions' part of ε33, 3.7% in e33 and 0.6% in C33.", "In 3 doped hafnias, the standard deviation between two or three quasi-random arrangements was 0 to 2% in the monoclinic phase's mean static permittivity, 1 to 5% in the polar one's, 18 to 39% in the tetragonal one's and 7 to 43% in e33.", "In 5 doped zirconias, the standard deviation between two or three quasi-random arrangements was 0 to 1% in the monoclinic phase's mean static permittivity, 1 to 10% in the polar one's, 2 to 7% in the tetragonal one's and 3 to 32% in e33."], "doubts": ["Some of these results are doubtful; see the notes after them."], "phases": {"polar orthorhombic (Pca2₁)": {"mean_static_permittivity": {"r²SCAN+rVV10": 25.7, "r²SCAN": 26.4, "PBEsol": 27.4, "LDA": 26.1, "HSE06": 25.3}, "static_permittivity_11_22_33": {"r²SCAN+rVV10": [21.6, 26.2, 29.4], "r²SCAN": [21.9, 27.2, 30.1], "PBEsol": [22.9, 28.3, 30.9], "LDA": [21.8, 26.7, 29.6], "HSE06": [21.1, 26.0, 28.8]}, "mean_optical_permittivity": {"r²SCAN+rVV10": 4.81, "r²SCAN": 4.78, "PBEsol": 5.23, "LDA": 5.24, "HSE06": 4.46}, "e33_C_per_m2": {"r²SCAN+rVV10": -0.57, "r²SCAN": -0.56, "PBEsol": -0.48, "LDA": -0.28, "HSE06": -0.54}, "e31_C_per_m2": {"r²SCAN+rVV10": 0.27, "r²SCAN": -0.08, "PBEsol": 0.3, "LDA": 0.79, "HSE06": -0.23}, "e32_C_per_m2": {"r²SCAN+rVV10": -0.94, "r²SCAN": -0.95, "PBEsol": -0.77, "LDA": -0.58, "HSE06": -0.86}, "e15_C_per_m2": {"r²SCAN+rVV10": 0.24, "r²SCAN": 0.16, "PBEsol": 0.26, "LDA": 0.35, "HSE06": 0.14}, "e24_C_per_m2": {"r²SCAN+rVV10": 0.8, "r²SCAN": 0.78, "PBEsol": 0.84, "LDA": 0.91, "HSE06": 0.71}, "d33_pm_per_V": {"r²SCAN+rVV10": -1.1, "r²SCAN": -0.8, "PBEsol": -1.0, "LDA": -0.8, "HSE06": -0.8}, "d31_pm_per_V": {"r²SCAN+rVV10": 2.8, "r²SCAN": 1.3, "PBEsol": 2.9, "LDA": 4.4, "HSE06": 0.4}, "d32_pm_per_V": {"r²SCAN+rVV10": -3.0, "r²SCAN": -2.6, "PBEsol": -2.6, "LDA": -2.6, "HSE06": -2.1}, "d15_pm_per_V": {"r²SCAN+rVV10": 4.3, "r²SCAN": 3.0, "PBEsol": 4.9, "LDA": 6.3, "HSE06": 2.6}, "d24_pm_per_V": {"r²SCAN+rVV10": 11.4, "r²SCAN": 11.3, "PBEsol": 12.6, "LDA": 13.5, "HSE06": 9.9}, "d33f_pm_per_V": {"r²SCAN+rVV10": -1.32, "r²SCAN": -1.38, "PBEsol": -1.1, "LDA": -0.41, "HSE06": -1.36}, "C11_C22_C33_GPa": {"r²SCAN+rVV10": [318, 391, 391], "r²SCAN": [301, 384, 384], "PBEsol": [305, 378, 377], "LDA": [333, 406, 402], "HSE06": [295, 391, 390]}, "C23_C13_C12_GPa": {"r²SCAN+rVV10": [135, 115, 134], "r²SCAN": [131, 106, 124], "PBEsol": [132, 111, 128], "LDA": [144, 122, 141], "HSE06": [130, 99, 119]}, "C44_C55_C66_GPa": {"r²SCAN+rVV10": [71, 58, 90], "r²SCAN": [70, 53, 86], "PBEsol": [66, 53, 85], "LDA": [69, 60, 91], "HSE06": [72, 52, 87]}, "Hill_bulk_and_shear_moduli_GPa": {"r²SCAN+rVV10": [205, 87], "r²SCAN": [196, 85], "PBEsol": [198, 82], "LDA": [215, 88], "HSE06": [193, 86]}, "gap_eV": {"r²SCAN+rVV10": 4.24, "r²SCAN": 4.27, "PBEsol": 3.77, "LDA": 3.77, "HSE06": 5.43}, "lattice_constants_A": {"r²SCAN+rVV10": [5.237, 5.08, 5.127], "r²SCAN": [5.256, 5.091, 5.14], "PBEsol": [5.225, 5.075, 5.119], "LDA": [5.168, 5.039, 5.079], "HSE06": [5.248, 5.085, 5.132]}, "what_explains_them_in_r²SCAN+rVV10": {"volume_per_cation_site_A3": 34.1, "density_g_per_cm3": 7.815, "by_element": {"La": {"coordination": 7.5, "bond_A": 2.435, "bader_charge_e": 2.15, "mean_born_charge_e": 4.22, "shift_against_O_pm_per_MV_per_cm": 1.14, "shift_against_O_pm_per_percent_of_strain": -0.85}, "Hf": {"coordination": 6.6, "bond_A": 2.13, "bader_charge_e": 2.72, "mean_born_charge_e": 5.19, "shift_against_O_pm_per_MV_per_cm": 1.0, "shift_against_O_pm_per_percent_of_strain": -0.53}, "Zr": {"coordination": 6.5, "bond_A": 2.139, "bader_charge_e": 2.68, "mean_born_charge_e": 5.29, "shift_against_O_pm_per_MV_per_cm": 1.14, "shift_against_O_pm_per_percent_of_strain": -0.31}, "Sc": {"coordination": 6.4, "bond_A": 2.154, "bader_charge_e": 2.13, "mean_born_charge_e": 3.99, "shift_against_O_pm_per_MV_per_cm": 1.12, "shift_against_O_pm_per_percent_of_strain": -1.25}, "O": {"coordination": 3.3, "bond_A": 2.144, "bader_charge_e": -1.36, "mean_born_charge_e": -2.63}}, "largest_shear_stress_that_the_held_shape_leaves_GPa": 2.5, "anions'_mean_polar_shift_A": 0.197, "vacancies'_and_guest_anions'_sites": [{"what": "anion vacancy", "bonded_sites": ["Hf", "Sc", "Zr"], "nearest_dopant_A": 2.0, "nearest_vacancy_A": 8.9}, {"what": "anion vacancy", "bonded_sites": ["Hf", "Zr", "Zr"], "nearest_dopant_A": 3.7, "nearest_vacancy_A": 8.9}], "effective_polar_frequency_per_cm": 279, "ions'_part_of_the_permittivity_33": {"linear": 24.7, "between fields of ±1 MV/cm": 24.7}, "with_the_ions_clamped": {"e33_C_per_m2": 0.45, "C33_GPa": 428}, "ions'_part_of_e33_C_per_m2": {"linear": -1.02, "between strains of ±0.5%": -1.02}}}, "tetragonal (P4₂/nmc)": {"mean_static_permittivity": {"r²SCAN+rVV10": 32.6, "r²SCAN": 33.7, "PBEsol": 33.8, "LDA": 32.8, "HSE06": 31.7}, "static_permittivity's_principal_values": {"r²SCAN+rVV10": [23.0, 34.2, 40.5], "r²SCAN": [23.1, 35.3, 42.6], "PBEsol": [24.1, 35.3, 42.1], "LDA": [23.6, 34.6, 40.1], "HSE06": [22.3, 33.1, 39.6]}, "mean_optical_permittivity": {"r²SCAN+rVV10": 4.85, "r²SCAN": 4.82, "PBEsol": 5.28, "LDA": 5.3, "HSE06": 4.5}, "Hill_bulk_and_shear_moduli_GPa": {"r²SCAN+rVV10": [196, 75]}, "gap_eV": {"r²SCAN+rVV10": 4.39, "r²SCAN": 4.42, "PBEsol": 3.92, "LDA": 3.92, "HSE06": 5.6}, "lattice_constants_A": {"r²SCAN+rVV10": [5.155, 5.119, 5.117], "r²SCAN": [5.176, 5.134, 5.127], "PBEsol": [5.145, 5.111, 5.107], "LDA": [5.091, 5.067, 5.068], "HSE06": [5.166, 5.126, 5.117]}, "share_of_Hf_and_Zr_with_eight_bonds_of_those_that_vacancies_allow": {"r²SCAN+rVV10": 0.71, "r²SCAN": 0.62, "PBEsol": 0.67, "LDA": 0.71, "HSE06": 0.67}, "what_explains_them_in_r²SCAN+rVV10": {"volume_per_cation_site_A3": 33.76, "density_g_per_cm3": 7.895, "by_element": {"La": {"coordination": 7.8, "bond_A": 2.434, "bader_charge_e": 2.15, "mean_born_charge_e": 4.22, "shift_against_O_pm_per_MV_per_cm": 1.45}, "Hf": {"coordination": 6.7, "bond_A": 2.135, "bader_charge_e": 2.73, "mean_born_charge_e": 5.2, "shift_against_O_pm_per_MV_per_cm": 1.13}, "Zr": {"coordination": 6.7, "bond_A": 2.158, "bader_charge_e": 2.69, "mean_born_charge_e": 5.38, "shift_against_O_pm_per_MV_per_cm": 1.63}, "Sc": {"coordination": 5.9, "bond_A": 2.128, "bader_charge_e": 2.12, "mean_born_charge_e": 3.96, "shift_against_O_pm_per_MV_per_cm": 1.84}, "O": {"coordination": 3.4, "bond_A": 2.155, "bader_charge_e": -1.36, "mean_born_charge_e": -2.65}}, "largest_shear_stress_that_the_held_shape_leaves_GPa": 1.6, "anions'_mean_tetragonal_shift_along_a_b_c_A": [0.21, 0.03, 0.06], "vacancies'_and_guest_anions'_sites": [{"what": "anion vacancy", "bonded_sites": ["Hf", "Hf", "Sc", "Zr"], "nearest_dopant_A": 2.1, "nearest_vacancy_A": 6.3}, {"what": "anion vacancy", "bonded_sites": ["Hf", "Hf", "Zr", "Zr"], "nearest_dopant_A": 4.3, "nearest_vacancy_A": 6.3}], "effective_polar_frequency_per_cm": 244, "ions'_part_of_the_permittivity_33": {"linear": 34.2, "between fields of ±1 MV/cm": 34.5}}}, "monoclinic (P2₁/c)": {"mean_static_permittivity": {"r²SCAN+rVV10": 19.5, "r²SCAN": 19.4, "PBEsol": 19.8, "LDA": 19.0, "HSE06": 18.6}, "static_permittivity's_principal_values": {"r²SCAN+rVV10": [17.0, 19.8, 21.8], "r²SCAN": [16.6, 20.1, 21.5], "PBEsol": [17.0, 20.4, 22.0], "LDA": [16.5, 19.3, 21.1], "HSE06": [16.0, 19.2, 20.5]}, "mean_optical_permittivity": {"r²SCAN+rVV10": 4.67, "r²SCAN": 4.63, "PBEsol": 5.04, "LDA": 5.06, "HSE06": 4.31}, "Hill_bulk_and_shear_moduli_GPa": {"r²SCAN+rVV10": [139, 80]}, "gap_eV": {"r²SCAN+rVV10": 4.36, "r²SCAN": 4.37, "PBEsol": 3.86, "LDA": 3.84, "HSE06": 5.5}, "lattice_constants_A": {"r²SCAN+rVV10": [5.282, 5.144, 5.217], "r²SCAN": [5.313, 5.174, 5.221], "PBEsol": [5.29, 5.155, 5.205], "LDA": [5.235, 5.106, 5.168], "HSE06": [5.313, 5.178, 5.209]}, "what_explains_them_in_r²SCAN+rVV10": {"angles_deg": [90.0, 90.0, 97.9], "volume_per_cation_site_A3": 35.1, "density_g_per_cm3": 7.592, "by_element": {"La": {"coordination": 6.9, "bond_A": 2.409, "bader_charge_e": 2.15, "mean_born_charge_e": 4.24, "shift_against_O_pm_per_MV_per_cm": 0.63}, "Hf": {"coordination": 6.5, "bond_A": 2.12, "bader_charge_e": 2.71, "mean_born_charge_e": 5.11, "shift_against_O_pm_per_MV_per_cm": 0.55}, "Zr": {"coordination": 6.6, "bond_A": 2.142, "bader_charge_e": 2.68, "mean_born_charge_e": 5.23, "shift_against_O_pm_per_MV_per_cm": 0.58}, "Sc": {"coordination": 5.7, "bond_A": 2.113, "bader_charge_e": 2.11, "mean_born_charge_e": 3.92, "shift_against_O_pm_per_MV_per_cm": 0.65}, "O": {"coordination": 3.3, "bond_A": 2.136, "bader_charge_e": -1.35, "mean_born_charge_e": -2.6}}, "largest_shear_stress_that_the_held_shape_leaves_GPa": 1.3, "vacancies'_and_guest_anions'_sites": [{"what": "anion vacancy", "bonded_sites": ["Hf", "Sc", "Zr"], "nearest_dopant_A": 2.1, "nearest_vacancy_A": 8.6}, {"what": "anion vacancy", "bonded_sites": ["Hf", "Hf", "Sc"], "nearest_dopant_A": 2.1, "nearest_vacancy_A": 8.6}], "effective_polar_frequency_per_cm": 326, "ions'_part_of_the_permittivity_33": {"linear": 14.9, "between fields of ±1 MV/cm": 14.9}}}}, "changes": {"from": "Hf0.5Zr0.5O2, stress-free", "the polar phase's mean static permittivity": {"r²SCAN+rVV10": 2.8, "r²SCAN": 2.8, "PBEsol": 3.2, "LDA": 3.4, "HSE06": 2.6, "methods_agree_on_the_sign": "yes"}, "the polar phase's e33, in C/m²": {"r²SCAN+rVV10": 0.95, "r²SCAN": 0.81, "PBEsol": 0.96, "LDA": 1.33, "HSE06": 0.81, "methods_agree_on_the_sign": "yes"}, "the polar phase's d33 with its plane clamped, in pm/V": {"r²SCAN+rVV10": 2.56, "r²SCAN": 2.1, "PBEsol": 2.72, "LDA": 3.75, "HSE06": 1.96, "methods_agree_on_the_sign": "yes"}, "the tetragonal phase's mean static permittivity": {"r²SCAN+rVV10": -27.6, "r²SCAN": -43.6, "PBEsol": -29.6, "LDA": -13.4, "HSE06": -31.2, "methods_agree_on_the_sign": "yes"}, "the monoclinic phase's mean static permittivity": {"r²SCAN+rVV10": 1.0, "r²SCAN": 0.6, "PBEsol": 0.4, "LDA": 0.5, "HSE06": 0.5, "methods_agree_on_the_sign": "yes"}}, "r²SCAN+rVV10_structure_of_the_polar_phase": {"cell_A": [[10.474, 0.0, 0.0], [0.0, 10.161, 0.0], [0.0, 0.0, 10.253]], "fractional_positions": {"La": "0.0005 0.0066 0.9995; 0.5025 0.5049 0.4987", "Hf": "0.9843 0.9903 0.5084; 0.0181 0.7544 0.2529; 0.9894 0.4911 0.4933; 0.0120 0.2602 0.7474; 0.7369 0.7573 0.5103; 0.7334 0.2474 0.4965; 0.4926 0.7607 0.7417; 0.5130 0.7578 0.2456; 0.4848 0.4884 0.0098; 0.5192 0.2572 0.7546; 0.2695 0.9843 0.2294; 0.2357 0.7458 0.9934; 0.2324 0.7637 0.5006; 0.2401 0.2598 0.0104", "Zr": "0.0108 0.7499 0.7496; 0.9801 0.4945 0.9935; 0.9924 0.2596 0.2458; 0.7587 0.9869 0.7481; 0.7672 0.9899 0.2626; 0.7439 0.7652 0.0147; 0.7588 0.4913 0.2550; 0.7296 0.2645 0.0037; 0.4942 0.9958 0.9898; 0.4838 0.0006 0.4899; 0.2594 0.9944 0.7516; 0.2702 0.4893 0.7607; 0.2592 0.4856 0.2492; 0.2444 0.2670 0.5143", "Sc": "0.7700 0.4831 0.7275; 0.5127 0.2526 0.2505", "O": "0.8568 0.8570 0.8756; 0.8803 0.8501 0.6285; 0.8684 0.8509 0.3835; 0.8816 0.8519 0.1375; 0.9047 0.6002 0.8289; 0.8301 0.5859 0.5579; 0.9319 0.5862 0.3172; 0.8131 0.5936 0.0764; 0.8675 0.3468 0.8713; 0.8929 0.3547 0.6176; 0.8603 0.3552 0.3741; 0.8800 0.3675 0.1217; 0.9215 0.0941 0.7992; 0.8132 0.0811 0.5708; 0.9292 0.0957 0.3438; 0.8328 0.1225 0.1105; 0.6109 0.8572 0.8724; 0.6256 0.8901 0.6215; 0.6139 0.8798 0.3763; 0.6402 0.8992 0.1260; 0.6237 0.6421 0.6552; 0.6655 0.6433 0.3510; 0.5732 0.6572 0.0755; 0.6136 0.3958 0.8765; 0.6463 0.3663 0.6305; 0.6246 0.3735 0.3677; 0.6299 0.3951 0.1250; 0.6695 0.1385 0.8454; 0.5656 0.1503 0.5849; 0.6580 0.1310 0.3443; 0.5712 0.1546 0.0793; 0.3575 0.8552 0.8692; 0.3826 0.8683 0.6159; 0.3637 0.8500 0.3660; 0.3919 0.8574 0.1178; 0.4326 0.5958 0.8410; 0.3315 0.6239 0.6063; 0.4214 0.5947 0.2984; 0.3120 0.5813 0.0690; 0.3679 0.3516 0.8843; 0.3811 0.3524 0.6391; 0.3547 0.3611 0.3786; 0.3789 0.3503 0.1299; 0.4282 0.0891 0.8172; 0.3145 0.0952 0.5772; 0.3962 0.1032 0.3294; 0.3274 0.0831 0.0574; 0.1194 0.8742 0.8649; 0.1314 0.8924 0.6220; 0.1169 0.9025 0.3709; 0.1466 0.8657 0.1264; 0.1646 0.6379 0.8352; 0.0717 0.6559 0.5759; 0.1739 0.6457 0.3406; 0.0651 0.6500 0.0797; 0.1174 0.3845 0.8757; 0.1389 0.4010 0.6255; 0.1110 0.3624 0.3738; 0.1236 0.3852 0.1211; 0.1646 0.1436 0.8535; 0.0746 0.1561 0.5766; 0.1299 0.1357 0.1696"}}, "notes_on_the_results": {"doubts": ["In every method the polar cell lies 30 to 34% of the way from the pure phase to the tetragonal phase, so its piezoelectric constants can be far from an undistorted one's.", "In every method the tetragonal cell has distorted with the cell's own period, and only 62 to 71% of the Hf and Zr that could have eight bonds keep them. That can halve its permittivity."]}, "run_times": ["one phase's search with PET-MAD, and its r²SCAN+rVV10 relaxations in our DFT code, 6 runs (94 atoms): 767 to 3,994 s each on 8 vCPUs (AMD EPYC, Intel Xeon).", "r²SCAN+rVV10 relaxations and responses to fields and strains, for 3 phases, in our DFT code (94 atoms): 4,035 s on 16 vCPUs (Intel Xeon).", "the phases relaxed again in r²SCAN, in our DFT code, with steps from PET-MAD (94 atoms): 456 s on 8 vCPUs (Intel Xeon).", "r²SCAN relaxations and responses to fields and strains, for 3 phases, in our DFT code (94 atoms): 3,120 s on 16 vCPUs (AMD EPYC 9755).", "the phases relaxed again in PBEsol, in our DFT code, with steps from PET-MAD (94 atoms): 115 s on 8 vCPUs (AMD EPYC).", "PBEsol relaxations and responses to fields and strains, for 3 phases, in our DFT code (94 atoms): 2,455 s on 16 vCPUs (AMD EPYC 9755).", "the phases relaxed again in LDA, in our DFT code, with steps from PET-MAD (94 atoms): 184 s on 8 vCPUs (Intel Xeon).", "LDA relaxations and responses to fields and strains, for 3 phases, in our DFT code (94 atoms): 1,178 s on 16 vCPUs (AMD EPYC).", "HSE06 relaxations and responses to fields and strains, for 3 phases, in our DFT code (94 atoms): 473 s on one H100."]}